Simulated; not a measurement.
{"property": "hyperfine couplings of a paramagnetic defect, as ESR and ENDOR would see them", "host": "rutile SnO₂", "formula": "SnO2", "defect": "In on a site of Sn next to an interstitial H", "symbol": "In_Sn–H_i", "charge": 1, "spin_S": "1/2", "method": "Every coupling is calculated by DFT, and not measured, in the plane-wave PAW program VASP 6.6.1 (a patched build), with the tensors as in Szász, Hornos, Marsman and Gali (Phys. Rev. B 88, 075202). Each is under its method's name: the screened hybrid HSE06; DD-PBE0, an unscreened hybrid with a share of 1/ε∞ = 0.243 of exact exchange (with ε∞ from r²SCAN in our DFT code); the meta-GGA r²SCAN; or the GGA PBEsol. With less exact exchange a trapped carrier tends to spread further. The cell has 120 sites, on r²SCAN's lattice from our DFT code, with the Γ point alone, a cutoff of 400 eV and the PAW files H, In_d, O and Sn_d_GW. The starting structure and the spin came from an earlier search over sites, shapes and spins, in r²SCAN and HSE06 in our DFT code. HSE06 relaxed it at that spin, aiming at forces under 0.05 eV/Å. Each method was then made self-consistent at that one structure and spin, from HSE06's orbitals. The contact term includes VASP's perturbative term for the core's polarisation at O, which VASP finds with a GGA's potential in every method. It leaves out the frozen core's polarisation at In and Sn. The calculation is scalar-relativistic, with no spin–orbit coupling, and so has no g shift and no orbital term. It has no vibrations either. Nuclear spins, moments and abundances are from EasySpin's table, after Stone (IAEA INDC(NDS)-0658 and 0650).", "lab_check": "For nuclei other than transition-metal guests' own, the method passed its check against 73 measured couplings of 45 centres: HSE06's median error in a coupling's size was 7%, with 65 within 30%. DD-PBE0's was 7%, r²SCAN's 10% and PBEsol's 19%. HSE06's median error in 16 measured quadrupole couplings' sizes was 8%, and 58 of 71 centres had the point group of their source's model. Signs weren't checked, and many of the measured values were read from abstracts or from others' tables. Another 8 measured centres have no finished calculation.", "known_error": "In tests in HSE06 on a few centres, the largest coupling of the atom with the most spin changed by up to 7% in a cell twice as large (5 centres, in SiC, AlN, Si₃N₄ and HfO₂), by up to 3% with a higher cutoff and finer grids (9 centres), and by under 1% when relaxed further (10). In the first two of those tests, weaker couplings changed by up to 11% and 6%. All of those were at the Γ point. For five more centres in smaller cells of InGaZnO₄, In₂O₃ and ZnO, three of them at a mean-value point, the higher cutoff and finer grids changed none by over 4%. In narrower gaps the spin reaches further, and the errors are larger: for Se⁺ in Si, in PBEsol, 512 sites on a mesh changed the nearest Si's coupling by about 20%, and a weaker one by over a factor of two. Each PAW file was tested on a few small radicals or free ions, against all-electron X2C in PySCF in the same functional, with the coupling's operator by our own code. Each isotope below has VASP's error in a for the worst test with s-like spin, and for the worst with pure p or d spin, whose a comes from polarisation alone, where there was such a test. Those errors are percentages of the all-electron HSE06 value, and a positive one lies on the side away from zero. With p or d spin, much of r²SCAN's and PBEsol's difference from HSE06 in a is this error in the core's treatment, so b and the atoms' spins compare the functionals more fairly. The field gradients weren't tested in that way. Quadrupole couplings of B, Zn, Ga, Ge and In may be somewhat off. Searching 61 defects again, with three times the random moves, found a lower state at 7 of their 183 stable charges (4%).", "definitions": "Couplings are for H = S·A·I, with the state's whole spin S, and include the sign of the isotope's magnetic moment. The isotropic part a is the contact term. The axial part b is half of the dipolar principal value of largest size, so an axial tensor has a + 2b along its axis and a − b across it. At g = 2, 28.0 MHz splits a line by 1 mT. Vzz is the electric field gradient's principal value of largest size, and η is |Vxx − Vyy|/|Vzz|. In the methods other than HSE06, b and Vzz are from the principal values whose axes lie nearest to HSE06's. An atom's spin is the net spin, in electrons, of all the space that is nearer to it than to any other atom, so a vacancy's is shared among its neighbours. The parts by angular momentum are those within its PAW sphere, which misses much of a diffuse orbital and can take in some of a neighbour's. Places are in Å from the defect's middle. They and the axes are in the Cartesian frame of the primitive cell below. A small v is a vacancy.", "structure_in_HSE06": {"in_words": "One In lies on a 6-fold site of Sn, with 6 O at 2.06 to 2.31 Å and 1 H at 2.60 Å. One H lies between the sites, with 1 O at 0.98 Å. Those two atoms are 2.60 Å apart.", "atoms_as_element_x_y_z_spin": ["In 0.16 -1.01 -0.80 0.00", "H -0.16 1.01 0.80 0.00", "O -0.81 0.28 0.85 0.00", "O 0.96 -1.82 0.93 0.00", "O 0.97 -1.81 -2.53 0.00", "O -1.51 -2.28 -0.81 0.01", "O 1.46 0.67 -0.79 0.01", "O 0.85 2.93 0.80 0.00", "O -0.94 0.12 -2.46 0.90", "O 1.45 0.63 2.38 0.00", "Sn -2.51 1.61 0.80 0.00", "O -1.48 2.46 -0.80 0.01", "Sn 0.06 -0.90 2.46 0.00", "O -1.50 2.49 2.38 0.00", "Sn 2.43 1.57 0.79 0.00"]}, "spin_on_all_atoms_by_element": {"HSE06": {"H": 0.0, "In": -0.01, "O": 1.02, "Sn": -0.02}, "DD-PBE0": {"H": 0.0, "In": 0.0, "O": 1.02, "Sn": -0.01}, "r²SCAN": {"H": 0.0, "In": -0.01, "O": 1.03, "Sn": -0.03}, "PBEsol": {"H": 0.0, "In": 0.0, "O": 1.03, "Sn": -0.03}}, "isotopes": {"¹¹⁵In": {"I": "9/2", "γ/2π_MHz/T": 9.386, "Q_barn": 0.77, "natural_abundance_percent": 95.71, "tests_on_radicals": {"with s-like spin": {"all_electron_a_in_HSE06_MHz": 3007, "VASP's_error_percent": {"HSE06": -3, "r²SCAN": 0, "PBEsol": 1}}, "with pure p spin": {"all_electron_a_in_HSE06_MHz": -489, "VASP's_error_percent": {"HSE06": -3, "r²SCAN": 2, "PBEsol": -2}}, "VASP's_error_in_b_in_HSE06_percent": 0}}, "¹H": {"I": "1/2", "γ/2π_MHz/T": 42.577, "natural_abundance_percent": 99.9885, "tests_on_radicals": {"with s-like spin": {"all_electron_a_in_HSE06_MHz": 1440, "VASP's_error_percent": {"HSE06": 0, "r²SCAN": 1, "PBEsol": 0}}}}, "¹⁷O": {"I": "5/2", "γ/2π_MHz/T": -5.774, "Q_barn": -0.0256, "natural_abundance_percent": 0.038, "tests_on_radicals": {"with s-like spin": {"all_electron_a_in_HSE06_MHz": -275, "VASP's_error_percent": {"HSE06": 3, "r²SCAN": 15, "PBEsol": 6}}, "with pure p spin": {"all_electron_a_in_HSE06_MHz": -58.8, "VASP's_error_percent": {"HSE06": 5, "r²SCAN": 69, "PBEsol": 19}}, "VASP's_error_in_b_in_HSE06_percent": 2}}, "¹¹⁹Sn": {"I": "1/2", "γ/2π_MHz/T": -15.966, "natural_abundance_percent": 8.59, "tests_on_radicals": {"with s-like spin": {"all_electron_a_in_HSE06_MHz": -4108, "VASP's_error_percent": {"HSE06": -2, "r²SCAN": -3, "PBEsol": 4}}, "with pure p spin": {"all_electron_a_in_HSE06_MHz": -1134, "VASP's_error_percent": {"HSE06": -9, "r²SCAN": -22, "PBEsol": 8}}, "VASP's_error_in_b_in_HSE06_percent": 0}}}, "about_the_shells": "No symmetry was imposed on the runs. The approximate point group has those of the crystal's operations that keep the nearby atoms within 0.07 Å (0.2 Å in a flexible network, if its bonds match), and the main spins and their couplings within 15%, in HSE06 or on a mesh if one was run. Spins and tensors are averaged over it, since the supercell and its k-point often have less symmetry than the defect. Where they split like nuclei by more than that, the group found is too low. A shell is the nuclei of one element that lie about as far from the defect's middle and whose principal values match within about 5% of the largest, by symmetry or by chance. Its values are their mean, and its place, neighbours and axis are those of one of them. Only the defect's own atoms, those with the most spin and the most strongly coupled are given, and none that lies nearly as close to the defect's image in the next cell. The values are for one frozen structure, whose spin can be gathered on fewer atoms than ESR finds. A real centre that hops or tunnels between like distortions shows their average, and one on another of the host's sites may differ.", "approximate_point_group": "C1", "shells": [{"nucleus": "¹¹⁵In", "count": 1, "role": "the defect's own", "place_Å": "0.16 -1.01 -0.80", "from_the_nearest_atom_with_the_most_spin_Å": 2.3, "neighbours": "6 O at 2.06 to 2.31 Å", "spin_on_each_atom": {"HSE06": -0.005, "DD-PBE0": -0.004, "r²SCAN": -0.005, "PBEsol": -0.004}, "spin_in_its_sphere_in_HSE06": {"s": -0.002, "p": -0.004, "d": -0.001}, "isotropic_a_MHz": {"HSE06": -47.1, "DD-PBE0": -46.3, "r²SCAN": -53.2, "PBEsol": -54.1}, "axial_b_MHz": {"HSE06": -1.77, "DD-PBE0": -1.75, "r²SCAN": -1.77, "PBEsol": -1.19}, "principal_values_in_HSE06_MHz": [-50.6, -46.3, -44.4], "axis_of_b_in_HSE06": "-0.62 0.63 -0.47", "quadrupole_coupling_eQVzz/h_MHz": {"HSE06": 221, "DD-PBE0": 220, "r²SCAN": 201, "PBEsol": 193}, "η_in_HSE06": 0.12}, {"nucleus": "¹H", "count": 1, "role": "the defect's own", "place_Å": "-0.16 1.01 0.80", "from_the_nearest_atom_with_the_most_spin_Å": 3.47, "neighbours": "1 O at 0.98 Å", "spin_on_each_atom": {"HSE06": 0.0, "DD-PBE0": 0.0, "r²SCAN": 0.0, "PBEsol": 0.0}, "isotropic_a_MHz": {"HSE06": 0.03, "DD-PBE0": 0.04, "r²SCAN": 0.13, "PBEsol": 0.23}, "axial_b_MHz": {"HSE06": 1.65, "DD-PBE0": 1.64, "r²SCAN": 1.25, "PBEsol": 0.82}, "principal_values_in_HSE06_MHz": [3.32, -1.7, -1.53], "axis_of_b_in_HSE06": "0.19 0.23 0.96"}, {"nucleus": "¹⁷O", "count": 1, "role": "the one with the most spin in HSE06", "place_Å": "-0.94 0.12 -2.46", "neighbours": "2 Sn at 2.17 to 2.18 Å and 1 In at 2.30 Å", "spin_on_each_atom": {"HSE06": 0.901, "DD-PBE0": 0.899, "r²SCAN": 0.677, "PBEsol": 0.44}, "spin_in_its_sphere_in_HSE06": {"s": 0.013, "p": 0.715}, "isotropic_a_MHz": {"HSE06": -52.1, "DD-PBE0": -51.6, "r²SCAN": -78.2, "PBEsol": -16.5}, "core's_part_of_a_in_HSE06_MHz": 113, "axial_b_MHz": {"HSE06": -132, "DD-PBE0": -131, "r²SCAN": -100, "PBEsol": -62.4}, "principal_values_in_HSE06_MHz": [-315, 80.1, 78.8], "axis_of_b_in_HSE06": "0.71 0.70 -0.01", "quadrupole_coupling_eQVzz/h_MHz": {"HSE06": -13.6, "DD-PBE0": -13.6, "r²SCAN": -8.6, "PBEsol": -2.69}, "η_in_HSE06": 0.28}, {"nucleus": "¹¹⁹Sn", "count": 1, "place_Å": "-2.48 1.64 -2.40", "from_the_nearest_atom_with_the_most_spin_Å": 2.17, "neighbours": "6 O at 2.00 to 2.17 Å", "spin_on_each_atom": {"HSE06": -0.006, "DD-PBE0": -0.006, "r²SCAN": -0.007, "PBEsol": -0.005}, "spin_in_its_sphere_in_HSE06": {"s": -0.003, "p": -0.006, "d": -0.003, "f": 0.001}, "isotropic_a_MHz": {"HSE06": 110, "DD-PBE0": 110, "r²SCAN": 124, "PBEsol": 124}, "axial_b_MHz": {"HSE06": 4.56, "DD-PBE0": 4.51, "r²SCAN": 4.22, "PBEsol": 2.68}, "principal_values_in_HSE06_MHz": [119, 107, 103], "axis_of_b_in_HSE06": "-0.69 0.72 0.03"}, {"nucleus": "¹¹⁹Sn", "count": 1, "place_Å": "0.08 -0.92 -4.08", "from_the_nearest_atom_with_the_most_spin_Å": 2.18, "neighbours": "6 O at 2.01 to 2.18 Å", "spin_on_each_atom": {"HSE06": -0.006, "DD-PBE0": -0.006, "r²SCAN": -0.007, "PBEsol": -0.005}, "spin_in_its_sphere_in_HSE06": {"s": -0.003, "p": -0.006, "d": -0.003, "f": 0.001}, "isotropic_a_MHz": {"HSE06": 107, "DD-PBE0": 107, "r²SCAN": 123, "PBEsol": 132}, "axial_b_MHz": {"HSE06": 5.6, "DD-PBE0": 5.54, "r²SCAN": 5.09, "PBEsol": 3.34}, "principal_values_in_HSE06_MHz": [118, 105, 98.2], "axis_of_b_in_HSE06": "-0.53 0.56 0.64"}, {"nucleus": "¹¹⁹Sn", "count": 1, "place_Å": "2.35 1.58 -5.60", "from_the_nearest_atom_with_the_most_spin_Å": 4.78, "neighbours": "6 O at 2.04 to 2.09 Å", "spin_on_each_atom": {"HSE06": 0.0, "DD-PBE0": 0.0, "r²SCAN": 0.0, "PBEsol": -0.001}, "spin_in_its_sphere_in_HSE06": {"d": 0.001}, "isotropic_a_MHz": {"HSE06": 18.2, "DD-PBE0": 18.0, "r²SCAN": 31.3, "PBEsol": 28.5}, "axial_b_MHz": {"HSE06": -0.91, "DD-PBE0": -0.93, "r²SCAN": -0.52, "PBEsol": -0.25}, "principal_values_in_HSE06_MHz": [19.2, 19.1, 16.4], "axis_of_b_in_HSE06": "-0.54 -0.48 0.69"}, {"nucleus": "¹¹⁹Sn", "count": 1, "place_Å": "-2.37 -3.22 -5.60", "from_the_nearest_atom_with_the_most_spin_Å": 4.8, "neighbours": "6 O at 2.05 to 2.08 Å", "spin_on_each_atom": {"HSE06": 0.0, "DD-PBE0": 0.0, "r²SCAN": 0.0, "PBEsol": -0.001}, "isotropic_a_MHz": {"HSE06": 15.5, "DD-PBE0": 15.3, "r²SCAN": 25.5, "PBEsol": 22.6}, "axial_b_MHz": {"HSE06": -0.89, "DD-PBE0": -0.9, "r²SCAN": -0.43, "PBEsol": -0.14}, "principal_values_in_HSE06_MHz": [16.4, 16.3, 13.7], "axis_of_b_in_HSE06": "0.44 0.58 0.69"}, {"nucleus": "¹¹⁹Sn", "count": 1, "place_Å": "2.43 1.57 0.79", "from_the_nearest_atom_with_the_most_spin_Å": 4.91, "neighbours": "6 O at 2.04 to 2.09 Å", "spin_on_each_atom": {"HSE06": 0.0, "DD-PBE0": 0.0, "r²SCAN": 0.0, "PBEsol": -0.001}, "isotropic_a_MHz": {"HSE06": 13.5, "DD-PBE0": 13.3, "r²SCAN": 25.5, "PBEsol": 23.3}, "axial_b_MHz": {"HSE06": -0.68, "DD-PBE0": -0.68, "r²SCAN": -0.48, "PBEsol": -0.32}, "principal_values_in_HSE06_MHz": [14.2, 14.1, 12.1], "axis_of_b_in_HSE06": "0.57 0.45 0.69"}], "agreement_between_methods": {"about": "Each is against HSE06. The overlap is 1 − Σ|s − s′|/Σ(|s| + |s′|) over all atoms, and is 1 where their spins are the same. The counts and the mean are over the shells above that have a principal value of 5 MHz or more in HSE06, and the mean is of the changes' sizes, in the principal value whose axis lies nearest to that of HSE06's largest. DD-PBE0 has nearly HSE06's share of exact exchange in this host, so their agreement is little test.", "DD-PBE0": {"overlap_of_the_atoms'_spins": 1.0, "shells_with_the_same_sign_of_a": "7 of 7", "same_strongest_shell": true, "mean_change_in_the_largest_principal_value_percent": 1}, "r²SCAN": {"overlap_of_the_atoms'_spins": 0.77, "shells_with_the_same_sign_of_a": "7 of 7", "same_strongest_shell": true, "mean_change_in_the_largest_principal_value_percent": 37}, "PBEsol": {"overlap_of_the_atoms'_spins": 0.55, "shells_with_the_same_sign_of_a": "7 of 7", "same_strongest_shell": true, "mean_change_in_the_largest_principal_value_percent": 35}}, "host_crystal": {"space_group": "P4_2/mnm", "primitive_cell_Å": ["0.0000 0.0000 3.2007", "4.7596 0.0000 0.0000", "0.0000 4.7596 0.0000"], "supercell_matrix": [[-2, 2, -1], [2, -1, -2], [-2, -2, 1]], "nearest_image_Å": 12.4}, "run_times": ["a rough start in PBEsol or PBEsol+U, an HSE06 relaxation, and the couplings in HSE06 and then in the three other methods, in VASP (121 atoms): 6,535 s on 16 vCPUs (Intel Xeon)."]}